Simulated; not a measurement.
{"formula": "Cu2O", "space_group": "Fd-3m", "property": "effective masses", "method": {"name": "r²SCAN without spin–orbit coupling or phonons, as the bare bands' conductivity masses, averaged over each edge's carriers at 300 K", "program": "The DFT code and BoltzTraP2 26.3.1"}, "notes": ["The distance to the next band is the least at one k-point, among the states within 0.1 eV of the edge.", "Spin–orbit coupling splits a degenerate valence top, and in our tests on nine cubic crystals made the holes' density-of-states mass 1.8 times lighter.", "The remaining notes are on the crystal's structure and ground state.", "r²SCAN binds monovalent Cu in oxides too weakly against divalent Cu and the metal, by about 0.1 eV for each Cu atom in our test against measurement. So it makes Cu₂O unstable against CuO and Cu, though the real one is stable.", "r²SCAN puts Cu's and Ag's filled d levels too high, so such a compound's gap is typically 0.8 to 1.5 eV too narrow, and can close."], "caution": "Some of these results are doubtful; see the notes after them.", "values": {"electron_mass_mₑ": 1.1, "electron_density_of_states_mass_mₑ": 1.1, "effective_density_of_conduction_states_at_300_K_per_cm3": 2.7e+19, "conduction_bottom_at": "Γ", "distance_to_the_next_conduction_band_eV": 3.16, "hole_mass_mₑ": 1.7, "hole_density_of_states_mass_mₑ": 3.3, "effective_density_of_valence_states_at_300_K_per_cm3": 1.5e+20, "valence_top_at": "Γ", "distance_to_the_next_valence_band_eV": 0.0}, "measured": ["Measured on Cu2O (Pn-3m): electron mass 0.99 m_e.", "Measured on Cu2O (Pn-3m): electron mass 0.96 m_e.", "Measured on Cu2O (cuprite, Pn-3m): electron mass 0.99 m_e (polaron mass, uncorrected).", "Measured on Cu2O (phase not stated): hole mass 0.58 m_e (polaron mass, lighter of two hole masses, at 5 K or lower, cyclotron resonance).", "Measured on Cu2O (phase not stated): hole mass 0.69 m_e (split-off).", "Measured on Cu2O (phase not stated): hole mass 0.69 m_e (Γ7+ valence band)."], "structure": {"origin_choice": 2, "cell": {"a": 8.374}, "sites": [["Cu", "16c", 0, 0, 0], ["O", "8a", 0.125, 0.125, 0.125]], "relaxed_in": "r²SCAN", "starting_structure": "a calculated one from the Open Quantum Materials Database"}, "ground_state": {"method": "r²SCAN", "program": "dft", "energy_above_hull_meV_per_atom": 241, "magnetic_order": "none"}, "notes_on_the_results": {"notes": ["Three bands meet at the valence top.", "The gap of these bands, 1.28 eV, is well under HSE06's with spin–orbit coupling, 2.57, so their edges may be other states than the real ones, or have other shapes.", "The remaining notes are on the crystal's structure and ground state.", "Another structure of this formula, a measured one (COD 9007497) in space group Pn-3m, lies 215 meV per atom below the crystal."], "on_the_method": {"known_error": "These bands' gap is far from HSE06's, which our tests don't cover, and a light band's mass can then be off by a factor of two or more."}}, "run_times": {"this_property": ["r²SCAN single point with band energies, 3 runs (6 atoms, 4×4×4 k-mesh): from 4 s (bands at 24 k-points) to 6 s (bands at 56 k-points) on 4 vCPUs (AMD EPYC), summing to 15 s.", "r²SCAN single point with band energies, 2 runs (6 atoms, 4×4×4 k-mesh, bands at 320 k-points): 6 s each on 16 vCPUs (AMD EPYC).", "BoltzTraP2, band interpolation and Boltzmann transport (6 atoms, 4 bands, 76 irreducible k-points): 3 s on 4 vCPUs (Intel Xeon).", "Together these used 4.4 vCPU-minutes."]}}